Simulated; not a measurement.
{"formula": "SrMgO2", "space_group": "Pnma", "property": "phonon spectrum", "method": {"name": "harmonic phonons by finite displacements in r²SCAN", "program": "The DFT code for the forces and phonopy 4.13 for the interpolation, with our own scripts for the force constants and sums", "known_error": "In our tests of r²SCAN on insulators without moments, the highest optical frequency at Γ, without any longitudinal shift, was typically 1.3% from the measured one (91 crystals) and the entropy at 298 K 1.2% (62), with nine in ten within about 6 and 4%, but one soft polar mode was 30% too low."}, "notes": ["The force constants are from frozen waves at 10 distinct wavevectors, on a superlattice that is at least 13 Å across.", "The LO–TO splitting is from Born charges and ε∞ found by perturbation theory with r²SCAN.", "The optical frequencies at Γ are without the shift of the longitudinal modes.", "The sums over the modes are given whether or not the crystal survives to each temperature, and leave out anharmonicity and thermal expansion.", "An instability between the calculated wavevectors could be missed, as could a weak one to a uniform strain.", "The Debye temperature is that of a Debye spectrum with the same mean frequency, and can lie far from the usual one, which rests on the sound waves.", "The dispersion's lines are in the reciprocal axes of the conventional cell, and run from Γ up to the wave that doubles the primitive cell. A point with * is interpolated, which is least sure for the lowest branches, and can make a real mode imaginary. At ζ = 0 the longitudinal modes have their shift for that direction.", "Wavevectors q are in the reciprocal axes of the conventional cell.", "The remaining notes are on the crystal's structure and ground state.", "The gap in r²SCAN is typically 20 to 30% too narrow, by our tests."], "caution": "The crystal's structure or ground state is in some doubt; see the notes after the results.", "structure": {"cell": {"a": 5.828, "b": 3.35, "c": 11.313}, "sites": [["Sr", "4c", 0.1723, 0.25, 0.1309], ["Mg", "4c", 0.3152, 0.25, 0.8685], ["O", "4c", 0.0712, 0.25, 0.7435], ["O", "4c", 0.25, 0.25, 0.4585]], "relaxed_in": "r²SCAN", "starting_structure": "a calculated one from the Open Quantum Materials Database"}, "values": {"has_imaginary_modes": false, "highest_frequency_cm-1": 687, "optical_frequencies_at_gamma_cm-1": [41, 80, 108, 115, 124, 127, 142, 158, 168, 173, 180, 180, 181, 185, 195, 207, 213, 226, 241, 242, 243, 249, 275, 290, 292, 295, 327, 348, 365, 391, 393, 443, 445, 472, 481, 498, 498, 505, 505, 532, 534, 567, 589, 640, 674], "highest_longitudinal_frequency_at_gamma_cm-1": 687, "frequencies_at_zone_boundary_cm-1": {"q = (0, 0, 1/2)": [24, 24, 53, 53, 98, 98, 112, 112, 125, 125, 156, 156, 174, 174, 182, 182, 206, 206, 216, 216, 236, 236, 242, 242, 265, 265, 291, 291, 322, 322, 362, 362, 413, 413, 437, 437, 498, 498, 505, 505, 512, 512, 543, 543, 577, 577, 681, 681], "q = (1/2, 0, 0)": [85, 85, 93, 93, 104, 104, 119, 119, 137, 137, 169, 169, 177, 177, 184, 184, 205, 205, 210, 210, 270, 270, 271, 271, 277, 277, 291, 291, 314, 314, 335, 335, 382, 382, 461, 461, 467, 467, 501, 501, 502, 502, 548, 548, 619, 619, 646, 646], "q = (1/2, 0, 1/2)": [91, 91, 96, 96, 101, 101, 125, 125, 146, 146, 160, 160, 177, 177, 183, 183, 191, 191, 200, 200, 271, 271, 277, 277, 287, 287, 297, 297, 312, 312, 333, 333, 391, 391, 415, 415, 501, 501, 502, 502, 520, 520, 524, 524, 628, 628, 638, 638], "q = (1/2, 1/2, 1/2)": [108, 108, 108, 108, 131, 131, 131, 131, 184, 184, 184, 184, 211, 211, 211, 211, 272, 272, 272, 272, 294, 294, 294, 294, 313, 313, 313, 313, 395, 395, 395, 395, 402, 402, 402, 402, 454, 454, 454, 454, 524, 524, 524, 524, 597, 597, 597, 597], "q = (1/2, 1/2, 0)": [108, 108, 108, 108, 130, 130, 130, 130, 184, 184, 184, 184, 215, 215, 215, 215, 261, 261, 261, 261, 298, 298, 298, 298, 318, 318, 318, 318, 387, 387, 387, 387, 409, 409, 409, 409, 452, 452, 452, 452, 524, 524, 524, 524, 597, 597, 597, 597], "q = (0, 1/2, 1/2)": [116, 116, 126, 126, 132, 132, 132, 132, 185, 185, 191, 191, 212, 212, 230, 230, 231, 231, 255, 255, 267, 267, 308, 308, 327, 327, 345, 345, 362, 362, 379, 379, 396, 396, 420, 420, 443, 443, 463, 463, 519, 519, 531, 531, 569, 569, 622, 622], "q = (0, 1/2, 0)": [117, 117, 124, 124, 132, 132, 133, 133, 186, 186, 192, 192, 213, 213, 227, 227, 228, 228, 258, 258, 264, 264, 314, 314, 327, 327, 339, 339, 365, 365, 378, 378, 396, 396, 420, 420, 442, 442, 464, 464, 524, 524, 526, 526, 570, 570, 622, 622]}, "dispersion_cm-1": {"(ζ, 0, 0)": {"ζ = 0": [0, 0, 0, 41, 80, 107, 115, 124, 127, 142, 158, 168, 180, 180, 181, 185, 195, 207, 213, 213, 226, 242, 243, 249, 255, 275, 290, 292, 327, 329, 365, 391, 393, 413, 443, 445, 472, 481, 497, 498, 505, 505, 534, 556, 567, 640, 654, 674], "ζ = 1/4*": [34, 52, 80, 89, 100, 108, 113, 122, 129, 137, 164, 166, 178, 179, 183, 191, 197, 200, 211, 219, 236, 253, 258, 261, 270, 281, 284, 289, 312, 323, 348, 380, 387, 404, 432, 457, 471, 478, 499, 499, 504, 504, 540, 546, 592, 642, 651, 653], "ζ = 1/2": [85, 85, 93, 93, 104, 104, 119, 119, 137, 137, 169, 169, 177, 177, 184, 184, 205, 205, 210, 210, 270, 270, 271, 271, 277, 277, 291, 291, 314, 314, 335, 335, 382, 382, 461, 461, 467, 467, 501, 501, 502, 502, 548, 548, 619, 619, 646, 646]}, "(0, ζ, 0)": {"ζ = 0": [0, 0, 0, 41, 80, 107, 115, 124, 127, 142, 158, 168, 173, 180, 181, 185, 195, 207, 211, 213, 226, 241, 242, 243, 249, 275, 290, 295, 327, 348, 349, 365, 391, 393, 443, 445, 472, 481, 498, 505, 505, 532, 534, 567, 589, 636, 640, 674], "ζ = 1/4*": [79, 86, 88, 123, 125, 131, 138, 141, 153, 160, 161, 167, 181, 188, 193, 217, 230, 232, 233, 243, 260, 269, 284, 291, 295, 301, 310, 333, 334, 358, 365, 380, 390, 393, 410, 417, 444, 458, 466, 488, 520, 523, 545, 561, 570, 614, 630, 649], "ζ = 1/2": [117, 117, 124, 124, 132, 132, 133, 133, 186, 186, 192, 192, 213, 213, 227, 227, 228, 228, 258, 258, 264, 264, 314, 314, 327, 327, 339, 339, 365, 365, 378, 378, 396, 396, 420, 420, 442, 442, 464, 464, 524, 524, 526, 526, 570, 570, 622, 622]}, "(0, 0, ζ)": {"ζ = 0": [0, 0, 0, 41, 80, 107, 115, 124, 127, 142, 158, 168, 173, 180, 181, 184, 185, 195, 207, 213, 241, 242, 243, 249, 275, 275, 290, 292, 295, 327, 348, 391, 393, 403, 443, 465, 481, 497, 498, 505, 505, 532, 534, 547, 567, 589, 674, 687], "ζ = 1/4*": [14, 27, 28, 57, 72, 110, 114, 122, 125, 140, 147, 165, 174, 176, 181, 184, 197, 199, 211, 218, 235, 242, 243, 246, 267, 271, 290, 292, 308, 327, 351, 378, 397, 414, 441, 448, 496, 498, 498, 505, 505, 524, 539, 546, 570, 585, 676, 685], "ζ = 1/2": [24, 24, 53, 53, 98, 98, 112, 112, 125, 125, 156, 156, 174, 174, 182, 182, 206, 206, 216, 216, 236, 236, 242, 242, 265, 265, 291, 291, 322, 322, 362, 362, 413, 413, 437, 437, 498, 498, 505, 505, 512, 512, 543, 543, 577, 577, 681, 681]}}, "density_of_states": {"bin_width_cm-1": 40, "percent_of_modes": [0, 1, 8, 11, 9, 10, 9, 9, 6, 8, 5, 5, 5, 6, 3, 4, 1, 0]}, "mean_frequency_cm-1": 315, "mean_frequency_by_element_cm-1": {"Sr": 148, "Mg": 362, "O": 375}, "debye_temperature_of_the_mean_frequency_K": 605, "widest_gap_cm-1": 0, "zero_point_energy_meV_per_atom": 58.6, "vibrational_free_energy_meV_per_atom": {"50 K": 58, "100 K": 57, "200 K": 48, "298 K": 30, "600 K": -62, "1000 K": -240}, "vibrational_entropy_J_per_K_mol_atoms": {"50 K": 1.1, "100 K": 4.8, "200 K": 13.5, "298 K": 20.8, "600 K": 36.3, "1000 K": 48.6}, "isochoric_heat_capacity_J_per_K_mol_atoms": {"50 K": 2.8, "100 K": 8.5, "200 K": 16.5, "298 K": 20.2, "600 K": 23.5, "1000 K": 24.4}, "isochoric_specific_heat_at_298_K_J_per_g_K": 0.561, "mean_on_site_force_constant_N_per_m": {"Sr": 134, "Mg": 214, "O": 152}, "rms_displacement_along_one_axis_at_298_K_Å": {"Sr": 0.077, "Mg": 0.075, "O": 0.085}, "rms_displacement_along_one_axis_at_0_K_Å": {"Sr": 0.039, "Mg": 0.049, "O": 0.058}, "rms_displacement_by_axis_at_298_K_Å": {"Sr": {"a": 0.085, "b": 0.069, "c": 0.076}, "Mg": {"a": 0.08, "b": 0.072, "c": 0.074}, "O": {"a": 0.091, "b": 0.08, "c": 0.082}}}, "ground_state": {"method": "r²SCAN", "program": "dft", "energy_above_hull_meV_per_atom": 104, "magnetic_order": "none"}, "notes_on_the_results": {"notes": ["The zone's boundary is listed only where a wave doubles the cell. The softest mode there has 61% of its kinetic energy on Sr, 20% on Mg and 19% on O, and moves the atoms mostly along a.", "The spectrum has no gap wider than 6 cm⁻¹.", "The remaining notes are on the crystal's structure and ground state.", "Started from a learned potential's guess instead, DFT relaxes the crystal into another form, with space group Pnma and 13.22 Å³ per atom, which is 17 meV per atom lower, and which the energy above the hull doesn't count."]}, "run_times": {"this_property": ["r²SCAN single point, 17 runs (16 atoms, 48 k-points): 15 to 38 s each on 4 vCPUs (AMD EPYC), summing to 7.9 min.", "r²SCAN single point, 73 runs: from 12 s (32 atoms, 24 k-points) to 41 s (64 atoms, 12 k-points) on 16 vCPUs (AMD EPYC), summing to 24 min.", "r²SCAN DFPT permittivity and Born charges with their ground state (16 atoms, 48 k-points, further k-points of its own for the field's response): 22 s on 16 vCPUs (AMD EPYC).", "phonopy, phonon spectrum and thermal properties from given force constants (16 atoms): 5 s on 4 vCPUs (Intel Xeon).", "phonopy, phonon density of states from given force constants (16 atoms): 2 s on 4 vCPUs (Intel Xeon).", "phonopy, phonon dispersion from given force constants (16 atoms): 2 s on 4 vCPUs (Intel Xeon).", "Together these used 7.0 vCPU-hours."]}}